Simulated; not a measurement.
{"formula": "Ba2LaFe3O9", "space_group": "P-3m1", "property": "Bader charges", "method": {"name": "r²SCAN+U (U = 2.5 eV on Fe), with Bader's analysis of the density", "program": "our DFT code", "known_error": "In our tests on over 100 crystals, our DFT code's and VASP's mean charges of an element differed by 0.01 e in the median, and by about 0.3 e at most, in perchlorates, where our DFT code's match a calculation with all the electrons."}, "notes": ["Sites are numbered by element in the order of the structure's list, and are given only where an element's atoms differ by 0.05 e or more.", "A range is over the atoms of one site, which the magnetic order or its distortion makes unlike.", "A Bader charge is not an oxidation state: in a salt it's usually smaller, and in an alloy it also counts how the atoms share the space.", "Our own script averages the atoms' charges, and gives any maximum of the density on a bond between two like atoms of a non-metal or metalloid to those atoms.", "The remaining notes are on the crystal's structure and ground state.", "In our tests on oxides, the gap in r²SCAN with a U missed measured ones by 0.5 eV on average, and was about as often too wide as too narrow.", "r²SCAN+U can choose the wrong magnetic order, or give one to a crystal that really has none."], "caution": "The crystal's structure or ground state is in some doubt; see the notes after the results.", "values": {"mean_charges_e": {"Ba": 1.57, "La": 2.2, "Fe": 1.92, "O": -1.23}, "charges_of_unlike_sites_e": {"Fe1": 1.9, "Fe2": 1.93, "O1": -1.21, "O2": {"from": -1.28, "to": -1.22}}, "mean_basin_volumes_Å3": {"Ba": 19.9, "La": 17.7, "Fe": 7.0, "O": 11.7}}, "structure": {"cell": {"a": 5.577, "c": 6.817}, "sites": [["Ba", "2d", "1/3", "2/3", 0.3364], ["La", "1a", 0, 0, 0], ["Fe", "1b", 0, 0, 0.5], ["Fe", "2d", "1/3", "2/3", 0.8317], ["O", "3e", 0.5, 0, 0], ["O", "6i", 0.1639, 0.8361, 0.681]], "relaxed_in": "r²SCAN+U (U = 2.5 eV on Fe)", "starting_structure": "a calculated one from the Materials Project"}, "ground_state": {"method": "r²SCAN+U", "program": "our DFT code", "energy_above_hull_meV_per_atom": 19, "magnetic_order": "antiferromagnetic"}, "notes_on_the_results": {"notes": ["The remaining notes are on the crystal's structure and ground state.", "In its magnetic order, a distortion shifts atoms by up to 0.05 Å, which is averaged out in the structure that is given."]}, "run_times": {"this_property": ["Our DFT code, r²SCAN+U single point with Bader charges (30 atoms, 144 k-points, spin-polarised): 52 s on 16 vCPUs (AMD EPYC)."]}}